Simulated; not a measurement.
{"property": "how strain changes a hop's barrier", "host": "zinc-blende AlAs", "formula": "AlAs", "defect": "an interstitial Hf", "symbol": "Hf_i", "method": "Plane-wave PAW DFT, in a supercell of 256 sites with one k-point away from Γ, Gaussian smearing of 0.01 eV and no symmetry, at 0 K and without vibrations, dispersion or spin–orbit coupling. The starts are the lowest form and the highest saddle of the lowest path for long-range travel that a search with elastic bands had found in r²SCAN, without strain and with an older build. r²SCAN relaxed the atoms to 0.005 eV/Å without strain, and to 0.01 at each strain of the series. The saddle, to twice those forces, came from a minimum-mode search that tested its curvature and order once but not its ends, and was mostly followed by relaxations across that mode and our own Newton steps along it. HSE06 and PBEsol each moved the atoms again, without strain. Each method has its own lattice and elastic constants, and its cutoff's middle is 450 eV in r²SCAN, 390 eV in HSE06 and 390 eV in PBEsol. Each relaxed cell was searched for lower electronic states, with an open shell's net spin held. A strained one starts from the unstrained structure and magnetic order, so another form may come lower under strain. Dipoles come from the stress less the perfect supercell's, averaged over the defect's own symmetry. Charged formation energies have Kumagai and Oba's correction, with r²SCAN's static permittivity and its slope in the strain. Their dipoles take the band edge's own slope, in place of the program's estimated offset. A barrier is a plain difference of energies.", "known_error": "This kind missed its check against measurements. The main methods missed five measured migration volumes, all small, by 93% of their mean size on average. Only one was in a host with a gap, germanium, where r²SCAN has the right sign but over twice the size. No saddle's anisotropy was checked. A migration volume can depend on the supercell's size, mostly in oxides and Ge. In r²SCAN a larger supercell changed 13 of 77 migration volumes by over 10% and 0.5 Å³, with a median of 19% among those. Ten of them were among the 32 in oxides, and two among the five in Ge.", "definitions": "Strain and stress are positive in tension. The conventional cell's a lies along x and its b in the plane of x and y, and tensors are listed as xx, yy, zz, yz, xz and xy. The elastic dipole is minus the formation energy's slope in the strain, with the atoms' chemical potentials fixed. The relaxation volume is that energy's slope in the pressure, where 1 Å³ is 6.24 meV/GPa. It's the crystal's change of volume at a fixed number of sites. An atom's listed neighbours are only its nearest, and may leave out bonds that are over about a tenth longer. A charged defect's values depend on where its electrons go, and have the Fermi level tied to the valence band's top unless they name the conduction band. Where a strain splits either edge, dipoles and slopes take its mean. The barrier is the saddle's energy over the lowest form's, which needn't lie beside it, and leaves out the defect's formation. The migration dipole is the saddle's less the mean over the lowest form's orientations, and a positive migration volume means that pressure raises the barrier. Under biaxial strain the crystal is a film on the named plane with a free face, and under uniaxial stress a bar along the named direction with free sides, both by linear elasticity. Slopes are for the printed orientation under each equivalent plane or direction. The series takes at each sign the one that lowers the energy most, as if the defect could turn, and does so for the form and the saddle separately, so it gives the easiest copy of this hop, which needn't be enough for long-range travel. The barrier's slopes hold only while a strain splits the lowest form's orientations by less than kT.", "notes": ["By the search, a change of spin on the way could lower the barrier.", "This charge needn't be the stable one at a given Fermi level."], "host_crystal": {"space_group": "F-43m", "a_b_c_Å": {"r²SCAN": [5.679, 5.679, 5.679], "HSE06": [5.683, 5.683, 5.683], "PBEsol": [5.674, 5.674, 5.674]}, "volume_per_atom_Å3": {"r²SCAN": 22.89, "HSE06": 22.94, "PBEsol": 22.84}, "bulk_modulus_GPa": {"r²SCAN": 76, "HSE06": 76, "PBEsol": 72}, "elastic_constants_in_r²SCAN_GPa": {"C11": 116, "C12": 55, "C44": 58}, "band_gap_eV": {"r²SCAN": 1.81, "HSE06": 2.09, "PBEsol": 1.34}, "gap_under_pressure_meV_per_GPa": {"r²SCAN": -19.6, "HSE06": -21.4, "PBEsol": -23.3}}, "lowest_form": {"charge": 1, "net_spin_μB": 3, "structure_in_r²SCAN": {"point_group_within_0.04_Å": "-43m", "in_words": "One Hf lies between the sites, with 4 Al at 2.68 Å and 6 As at 2.86 Å. The largest moments, in μB, are 1.36 on Hf, 0.11 on Al, 0.11 on Al and 0.11 on Al.", "nearest_atoms_Å": ["Hf 0.00 0.00 0.00", "Al -1.55 -1.55 -1.55", "Al 1.55 1.55 -1.55", "Al 1.55 -1.55 1.55", "Al -1.55 1.55 1.55", "As 0.00 0.00 2.86", "As 0.00 0.00 -2.86", "As 0.00 -2.86 0.00", "As 2.86 0.00 0.00", "As -2.86 0.00 0.00", "As 0.00 2.86 0.00"]}, "Bader_charges_and_volumes_in_r²SCAN": "Hf +0.90 e and 17.2 Å³; the perfect host's Al +2.11 e and 7.2 Å³; the perfect host's As -2.11 e and 38.6 Å³", "elastic_dipole_eV": {"r²SCAN": [7.0, 7.0, 7.0, 0.0, 0.0, 0.0], "HSE06": [6.7, 6.7, 6.7, 0.0, 0.0, 0.0], "PBEsol": [5.7, 5.7, 5.7, 0.0, 0.0, 0.0]}, "relaxation_volume_Å3": {"r²SCAN": 14.8, "HSE06": 14.1, "PBEsol": 12.8}, "relaxation_volume_with_the_Fermi_level_at_the_conduction_band_Å3": {"r²SCAN": 11.6, "HSE06": 10.7, "PBEsol": 9.0}}, "saddle": {"charge": 1, "net_spin_μB": 3, "structure_in_r²SCAN": {"point_group_within_0.04_Å": "m", "in_words": "One Hf has 3 As at 2.54 to 2.67 Å, 1 Al at 2.68 Å and 1 As at 2.98 Å, and lies 0.79 Å from a site of Al, which in the perfect crystal has 4 neighbours at a mean 2.46 Å. One Al lies between the sites, with 3 As at 2.58 to 2.66 Å, 1 Hf at 2.68 Å, 3 Al at 2.73 to 2.77 Å and 1 As at 3.02 Å. The host's other largest moves are As by 0.54 Å. The largest moments, in μB, are 0.93 on Hf, 0.40 on Al, 0.11 on As and 0.11 on As.", "nearest_atoms_Å": ["Al -0.56 -0.86 0.86", "Hf 0.56 0.86 -0.86", "As 2.52 2.00 -2.00", "As 2.02 -0.97 0.97", "As -0.77 -1.27 -1.75", "As -0.77 1.75 1.27", "Al 0.75 -2.56 2.56", "Al -2.26 -2.70 -0.32", "Al -2.26 0.32 2.70", "As -3.56 -1.11 1.11"]}, "Bader_charges_and_volumes_in_r²SCAN": "Hf +1.30 e and 20.1 Å³; Al +1.23 e and 11.3 Å³", "elastic_dipole_eV": {"r²SCAN": [8.4, 8.6, 8.6, 1.0, -3.8, 3.8], "HSE06": [8.2, 8.3, 8.3, 0.8, -3.7, 3.7], "PBEsol": [6.3, 6.6, 6.6, 2.1, -3.2, 3.2]}, "relaxation_volume_Å3": {"r²SCAN": 18.0, "HSE06": 17.6, "PBEsol": 14.5}, "relaxation_volume_with_the_Fermi_level_at_the_conduction_band_Å3": {"r²SCAN": 14.8, "HSE06": 14.1, "PBEsol": 10.8}}, "hop": {"largest_moves_between_its_ends": "Hf by (-1.6, 0.9, -1.0) Å and Al by (0.6, 0.6, -0.5) Å", "barrier_eV": {"r²SCAN": 2.07, "HSE06": 2.08, "PBEsol": 1.83}, "migration_dipole_eV": {"r²SCAN": [1.4, 1.6, 1.6, 1.0, -3.8, 3.8], "HSE06": [1.6, 1.7, 1.7, 0.8, -3.7, 3.7], "PBEsol": [0.6, 0.9, 0.9, 2.1, -3.2, 3.2]}, "migration_volume_Å3": {"r²SCAN": 3.2, "HSE06": 3.5, "PBEsol": 1.7}, "slopes_of_the_barrier": {"meV_per_%_of_biaxial_strain": {"(0 0 1), (0 1 0)": {"r²SCAN": -15, "HSE06": -17, "PBEsol": -6}, "(1 0 0)": {"r²SCAN": -19, "HSE06": -18, "PBEsol": -12}}, "meV_per_%_of_strain_under_uniaxial_stress": {"[1 1 0], [1 0 -1]": {"r²SCAN": -46, "HSE06": -46, "PBEsol": -36}, "[1 -1 0], [1 0 1]": {"r²SCAN": 31, "HSE06": 29, "PBEsol": 30}, "[0 1 1]": {"r²SCAN": -19, "HSE06": -17, "PBEsol": -28}, "[0 1 -1]": {"r²SCAN": 1, "HSE06": -1, "PBEsol": 16}}}, "classical_rates_with_an_assumed_prefactor_of_1e13_per_s": {"at_400_°C": {"log10_of_hops_per_s": {"r²SCAN": -2.5, "HSE06": -2.5, "PBEsol": -0.7}, "factor_at_1_GPa_of_pressure": {"r²SCAN": 0.71, "HSE06": 0.69, "PBEsol": 0.83}, "range_of_the_methods_in_decades": 1.8}}}, "agreement_of_the_methods": "Each of the defect's volumes and slopes has 3 methods. Of the 11 that aren't close to zero, they differ on the sign of 1 (the uniaxial slope for the barrier on [0 1 -1]), and their range is a median 28% of the largest size.", "series_in_r²SCAN": {"hydrostatic_pressure": {"volume_change_%": [-1.5, 0.0, 1.5], "pressure_GPa": [1.17, 0.0, -1.1], "lowest_form": {"mean_distance_from_Hf_to_its_4_nearest_Al_Å": [2.67, 2.679, 2.688]}, "saddle": {"mean_distance_from_Hf_to_its_3_nearest_As_Å": [2.617, 2.623, 2.629]}, "barrier_eV": [2.087, 2.066, 2.042]}, "biaxial_strain_on_(0 0 1)_unless_another_is_named": {"strain_%": [-2.0, -1.0, 0.0, 1.0, 2.0], "stress_GPa": [-2.55, -1.23, 0.0, 1.15, 2.24], "volume_change_per_unit_strain": 1.05, "lowest_form": {"mean_distance_from_Hf_to_its_4_nearest_Al_Å": [2.667, 2.673, 2.679, 2.685, 2.692]}, "saddle": {"plane": ["(0 0 1)", "(0 0 1)", null, "(1 0 0)", "(1 0 0)"], "mean_distance_from_Hf_to_its_3_nearest_As_Å": [2.612, 2.617, 2.623, 2.626, 2.628]}, "barrier_eV": [2.03, 2.064, 2.066, 2.039, 1.994]}, "uniaxial_stress_along_[1 1 0]_unless_another_is_named": {"strain_%": [-1.0, 0.0, 1.0], "stress_GPa": [-1.2, 0.0, 1.15], "volume_change_per_unit_strain": 0.52, "lowest_form": {"mean_distance_from_Hf_to_its_4_nearest_Al_Å": [2.676, 2.679, 2.682]}, "saddle": {"direction": ["[1 -1 0]", null, "[1 1 0]"], "mean_distance_from_Hf_to_its_3_nearest_As_Å": [2.624, 2.623, 2.63]}, "barrier_eV": [2.029, 2.066, 2.016]}}, "run_times": ["r²SCAN relaxation and search for lower states of the perfect supercell, in the DFT code (256 atoms): 180 s on 32 vCPUs (AMD EPYC).", "r²SCAN relaxation and search for lower states, in the DFT code (257 atoms): 555 s on 32 vCPUs (AMD EPYC 9755).", "r²SCAN relaxations and searches for lower states under strain of the perfect supercell, in the DFT code, 5 runs (256 atoms): 453 to 1,058 s each on 32 vCPUs (AMD EPYC, Intel Xeon).", "r²SCAN relaxations and searches for lower states under strain, in the DFT code (257 atoms): 3,642 s on 32 vCPUs (AMD EPYC 9755).", "r²SCAN saddle search and search for lower states, in the DFT code (257 atoms): 4,982 s on 32 vCPUs (AMD EPYC 9755).", "r²SCAN saddle searches and searches for lower states under strain, in the DFT code (257 atoms): 6,257 s on 32 vCPUs (AMD EPYC 9755).", "HSE06 relaxation and search for lower states of the perfect supercell, in the DFT code (256 atoms): 62 s on one H200.", "HSE06 relaxation and search for lower states, in the DFT code (257 atoms): 70 s on one H100.", "HSE06 saddle search and search for lower states, in the DFT code (257 atoms): 191 s on one H100.", "PBEsol relaxation and search for lower states of the perfect supercell, in the DFT code (256 atoms): 256 s on 16 vCPUs (AMD EPYC).", "PBEsol relaxation and search for lower states, in the DFT code (257 atoms): 494 s on 16 vCPUs (Intel Xeon 6975P-C).", "PBEsol saddle search and search for lower states, in the DFT code (257 atoms): 927 s on 16 vCPUs (Intel Xeon 6975P-C)."]}